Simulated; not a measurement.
{"material": "amorphous SiO₂/largely crystalline HfO₂ with an oxide layer of 75% P and 25% Dy", "family": "dipole layers between amorphous silica and largely crystalline hafnia", "design": {"dopant": "Dy", "codopant": "P", "share": 75}, "added_cations_1e14_per_cm2": {"Dy": 1.81, "P": 5.44}, "method": "Learned potentials made this structure. NEP89 quenched the two films, and PET-MAD relaxed them, and then, with every mass set to 25 u, melted the middle of the stack at 5000 K, held it at 3200 K for 4.5 ps, cooled it to 1400 K in 9 ps and then to 100 K, and relaxed it. r²SCAN in our DFT code at 500 eV (PAW, Γ point, dipole correction) then relaxed it for up to 12 steps, towards 0.12 eV/Å. Atoms tagged 0 stayed where the potentials put them, and those tagged 2 moved as one body. The undoped stacks' and crystalline oxides' values were calculated beforehand in our DFT code, with the same PAW files. A threshold shift is the vacuum step of a blank, which is the same stack with a layer of HfO₂, less this stack's. The learned potential is poor for open 4f shells, so it melted Y in place of Dy, and only the DFT relaxation tells the two apart. There Dy is trivalent, with its 4f electrons held in the core, so their levels are left out of the gap. In trials with P alone, no chain of bonds joined the silica to the hafnia in 3 of 16 cells. The shift of such a cell is that of two separate faces with the oxide between them, and not of a bonded gate stack.", "check_against_measurements": "This method missed its check: for six elements, differences between mean shifts were 0.32 V off, where 0.25 was allowed and predicting no change gives 0.44. That supports a large change's direction, and not its size. The other quantities are unchecked. Measured with Dy alone, in other stacks: about −0.25 V from a 1 nm cap, of which an unknown share reached the interface (Van Elshocht et al., Journal of Vacuum Science and Technology B 27, 209, 2009). No measured shift was compared for P.", "limits": "There is no silicon channel, gate metal or fixed charge, and the layer was put at the interface by hand. The potentials have no explicit long-range electrostatics. PET-MAD's energies favour large dipoles more than r²SCAN's do, so it probably exaggerates differences between layers. The slab's free faces can set its gap. The melt's height is fixed by an assumed volume for each oxide, which the added thickness mostly repeats.", "note": "This is one small glass. Its step scatters from glass to glass by 0.6 to 1.2 V, depending on the layer, so only the mean of many is a prediction. A state's shares are as our DFT code divides it among the atoms, and another division would give other shares.", "caution": "Some of these results are doubtful; see the notes after them.", "zero_of_the_shifts": "The blank only adds HfO₂ to HfO₂, which should shift nothing, yet its vacuum step lies 0.26 ± 0.05 V from that of the stack with no layer, for an unknown cause. So the zero of these shifts is unsure by about that much, and those from the blank were mostly more negative than the measured ones.", "threshold_shift_of_all_cells_V": {"mean": -0.463, "standard_error": 0.103, "cells": 126, "mean_from_the_stack_with_no_layer": -0.189}, "r2SCAN": {"vacuum_step_hafnia_less_silica_eV": -1.194, "slab_gap_eV": 4.085, "highest_filled_state_shares": {"Si": 0.0, "O": 0.94, "Hf": 0.03, "P": 0.01, "Dy": 0.02}, "lowest_empty_state_shares": {"Si": 0.0, "O": 0.38, "Hf": 0.62, "P": 0.0, "Dy": 0.0}, "threshold_shift_V": -0.584, "largest_force_left_eV_per_angstrom": 0.092, "dopants": {"Dy": {"effective_coordination_number": 5.86, "oxygen_bond_angstrom": 2.268, "share_of_its_oxygens_on_Si": 0.17, "share_of_its_oxygens_on_Hf": 0.5}, "P": {"effective_coordination_number": 3.88, "oxygen_bond_angstrom": 1.534, "share_of_its_oxygens_on_Si": 0.18, "share_of_its_oxygens_on_Hf": 0.59}}, "Si_O_Si_bridges": 45, "oxygens_on_one_Si": 6, "O_O_bonds": 0}, "structure_from_the_learned_potentials": {"cell_angstrom": [10.5, 10.5, 30.0], "elements": "Si O O Si O O O O O O O O O O Si O O O O Si O Si O Si O O O Si O O Si O Si Si O O O O O Si O O Si Si Si Si Si O O O O O O Si Si O O O Si Si Si Si O O O O O O Si Si O O O O O Hf O O Hf Hf O O O Hf Hf O Hf O Hf O O Hf O O O O O O O O O O Hf Hf O Hf O Hf Hf Hf O O Hf O O O O O O O O Hf O O O O O O Hf O O Hf O Hf Hf O Hf O Hf Hf Hf O O O O O O O O P O O O O O P Dy Dy P P O O O P O O O O P O", "tags": "01100000110010110111111101010010011001101110101111100110110000110000011012222112121222122211122222122121112111112111221112112121122211112221212211111111111111111111111111", "positions_angstrom": [[5.218, 5.362, 7.942], [1.255, 6.359, 11.841], [8.42, 3.802, 9.256], [4.324, 3.213, 6.053], [1.137, 1.319, 5.869], [6.629, 0.207, 6.071], [0.399, 10.289, 8.023], [4.559, 6.758, 7.383], [3.331, 3.637, 9.822], [2.605, 0.266, 12.437], [2.836, 3.386, 5.411], [2.194, 7.564, 6.599], [0.873, 8.182, 9.883], [7.838, 1.337, 8.188], [1.871, 3.09, 9.354], [9.717, 6.094, 10.021], [4.456, 1.588, 6.182], [8.986, 9.141, 9.731], [4.903, 6.728, 12.069], [8.99, 1.009, 11.945], [5.314, 5.302, 9.54], [4.526, 9.718, 9.35], [4.252, 0.287, 10.536], [4.87, 3.892, 10.262], [0.028, 6.51, 5.45], [8.227, 10.106, 12.134], [10.154, 7.907, 7.604], [0.182, 7.083, 10.896], [5.563, 3.87, 5.177], [4.366, 4.037, 7.475], [1.508, 1.414, 11.906], [4.326, 9.26, 6.23], [7.028, 4.199, 5.879], [9.7, 4.783, 9.057], [9.728, 7.905, 11.912], [3.38, 8.829, 8.595], [7.637, 2.713, 6.087], [5.385, 8.523, 10.024], [1.609, 2.57, 12.976], [1.472, 2.885, 6.147], [2.989, 5.555, 13.468], [7.204, 7.87, 11.588], [5.611, 8.077, 11.566], [0.607, 7.782, 6.28], [1.736, 6.614, 13.378], [0.201, 0.11, 6.402], [8.52, 8.764, 11.287], [4.81, 4.15, 11.877], [0.051, 0.676, 11.815], [5.045, 1.278, 12.987], [4.947, 9.241, 12.511], [1.792, 2.91, 7.739], [9.182, 0.542, 6.09], [4.474, 5.401, 12.862], [7.599, 2.413, 9.439], [9.522, 5.233, 7.5], [6.026, 2.802, 9.81], [1.709, 1.798, 10.316], [10.381, 8.952, 8.836], [7.81, 1.194, 6.587], [5.103, 0.162, 6.623], [3.623, 8.076, 7.169], [0.581, 4.066, 9.546], [8.276, 1.727, 10.716], [5.194, 0.178, 8.231], [0.514, 9.245, 5.566], [6.644, 5.122, 7.174], [0.252, 3.848, 5.674], [9.777, 5.136, 5.913], [4.178, 0.114, 12.145], [1.229, 7.224, 16.574], [8.309, 4.967, 5.191], [8.224, 0.766, 18.553], [5.449, 8.434, 22.998], [5.45, 5.715, 22.814], [1.952, 6.97, 24.396], [1.951, 5.716, 22.814], [7.19, 4.538, 21.203], [0.046, 3.445, 19.276], [5.447, 1.714, 24.387], [7.095, 9.597, 21.113], [3.697, 0.421, 24.752], [3.629, 9.646, 21.14], [7.198, 9.552, 23.284], [0.199, 4.307, 23.302], [1.946, 3.189, 23.005], [4.969, 7.528, 18.027], [7.195, 2.861, 24.822], [8.946, 1.714, 24.39], [8.948, 3.192, 23.009], [3.903, 1.642, 21.045], [4.39, 0.105, 17.028], [6.821, 1.516, 20.597], [7.198, 8.116, 24.818], [1.942, 0.466, 22.801], [8.953, 5.72, 22.82], [8.945, 0.467, 22.801], [1.951, 8.436, 22.998], [0.262, 9.957, 21.16], [0.196, 2.861, 24.823], [5.447, 0.463, 22.8], [5.348, 9.375, 18.757], [3.698, 4.304, 23.294], [2.193, 0.545, 20.784], [6.426, 6.247, 19.008], [7.448, 3.224, 19.812], [3.7, 8.118, 24.817], [5.427, 5.537, 20.595], [9.553, 0.821, 17.085], [7.593, 5.665, 17.16], [3.922, 6.779, 19.908], [0.235, 2.33, 17.609], [5.449, 6.968, 24.397], [6.486, 7.214, 16.747], [9.334, 2.316, 20.351], [3.586, 4.496, 21.065], [7.195, 0.42, 24.757], [3.702, 5.673, 24.769], [8.755, 1.977, 13.236], [1.731, 2.286, 19.847], [4.479, 1.236, 18.698], [3.7, 9.552, 23.28], [3.16, 3.485, 17.501], [2.71, 0.673, 16.218], [7.2, 5.673, 24.774], [0.896, 7.601, 20.262], [8.95, 8.439, 23.006], [10.387, 9.669, 16.717], [3.699, 2.913, 19.528], [5.449, 3.188, 23.003], [0.207, 5.673, 24.777], [1.945, 1.714, 24.389], [10.124, 3.453, 14.797], [5.343, 0.086, 20.471], [8.569, 0.289, 20.455], [0.524, 6.028, 14.423], [0.2, 9.554, 23.282], [0.194, 0.419, 24.758], [8.952, 6.971, 24.402], [2.034, 5.955, 20.715], [7.198, 4.306, 23.299], [0.536, 4.637, 20.947], [3.696, 2.862, 24.818], [0.204, 8.117, 24.816], [2.017, 8.087, 13.858], [9.624, 5.903, 16.587], [5.5, 3.826, 19.412], [5.466, 0.868, 15.446], [6.344, 2.954, 14.356], [0.478, 6.094, 15.965], [1.494, 4.807, 16.319], [8.397, 1.774, 15.689], [1.776, 5.049, 18.779], [6.024, 4.318, 16.552], [1.532, 9.794, 19.17], [2.62, 4.907, 17.465], [1.741, 2.572, 15.163], [1.702, 9.208, 15.714], [9.455, 2.126, 14.621], [5.114, 1.929, 14.402], [3.629, 5.978, 17.261], [3.919, 2.76, 14.701], [8.649, 4.257, 18.543], [6.361, 4.391, 15.059], [5.38, 5.234, 14.224], [7.723, 5.03, 15.072], [9.498, 9.081, 19.36], [0.069, 1.049, 14.857], [0.416, 8.989, 19.859], [3.79, 8.744, 16.766]]}, "structure_after_r2SCAN": {"cell_angstrom": [10.5, 10.5, 30.0], "elements": "Si O O Si O O O O O O O O O O Si O O O O Si O Si O Si O O O Si O O Si O Si Si O O O O O Si O O Si Si Si Si Si O O O O O O Si Si O O O Si Si Si Si O O O O O O Si Si O O O O O Hf O O Hf Hf O O O Hf Hf O Hf O Hf O O Hf O O O O O O O O O O Hf Hf O Hf O Hf Hf Hf O O Hf O O O O O O O O Hf O O O O O O Hf O O Hf O Hf Hf O Hf O Hf Hf Hf O O O O O O O O P O O O O O P Dy Dy P P O O O P O O O O P O", "tags": "01100000110010110111111101010010011001101110101111100110110000110000011012222112121222122211122222122121112111112111221112112121122211112221212211111111111111111111111111", "positions_angstrom": [[5.218, 5.362, 7.942], [1.292, 6.251, 11.686], [8.442, 3.778, 9.272], [4.324, 3.213, 6.053], [1.137, 1.319, 5.869], [6.629, 0.207, 6.071], [0.399, 10.289, 8.023], [4.559, 6.758, 7.383], [3.338, 3.648, 9.815], [2.594, 0.211, 12.422], [2.836, 3.386, 5.411], [2.194, 7.564, 6.599], [0.886, 8.17, 9.855], [7.838, 1.337, 8.188], [1.878, 3.102, 9.348], [9.681, 6.103, 9.992], [4.456, 1.588, 6.182], [9.01, 9.149, 9.759], [4.972, 6.671, 12.004], [9.02, 1.0, 11.9], [5.332, 5.287, 9.533], [4.542, 9.693, 9.326], [4.203, 0.245, 10.491], [4.892, 3.859, 10.216], [0.028, 6.51, 5.45], [8.299, 10.089, 12.194], [10.154, 7.907, 7.604], [0.194, 7.054, 10.844], [5.563, 3.87, 5.177], [4.366, 4.037, 7.475], [1.527, 1.385, 11.863], [4.326, 9.26, 6.23], [7.028, 4.199, 5.879], [9.7, 4.777, 9.054], [9.783, 7.872, 11.906], [3.38, 8.829, 8.595], [7.637, 2.713, 6.087], [5.437, 8.517, 9.988], [1.64, 2.527, 12.94], [1.472, 2.885, 6.147], [3.06, 5.43, 13.334], [7.24, 7.879, 11.591], [5.646, 8.045, 11.527], [0.607, 7.782, 6.28], [1.821, 6.479, 13.201], [0.201, 0.11, 6.402], [8.568, 8.756, 11.32], [4.909, 4.078, 11.827], [0.071, 0.656, 11.731], [5.077, 1.221, 12.809], [4.926, 9.18, 12.464], [1.792, 2.91, 7.739], [9.182, 0.542, 6.09], [4.564, 5.333, 12.786], [7.604, 2.398, 9.425], [9.522, 5.233, 7.5], [6.027, 2.773, 9.739], [1.736, 1.794, 10.285], [10.381, 8.952, 8.836], [7.81, 1.194, 6.587], [5.103, 0.162, 6.623], [3.623, 8.076, 7.169], [0.598, 4.091, 9.538], [8.237, 1.652, 10.683], [5.194, 0.178, 8.231], [0.514, 9.245, 5.566], [6.644, 5.122, 7.174], [0.252, 3.848, 5.674], [9.777, 5.136, 5.913], [4.155, 0.046, 12.083], [1.441, 6.967, 16.441], [8.309, 4.967, 5.191], [8.304, 0.428, 18.224], [5.556, 8.006, 22.641], [5.557, 5.287, 22.456], [2.059, 6.541, 24.038], [2.058, 5.288, 22.456], [7.288, 4.083, 20.843], [0.145, 3.064, 18.984], [5.554, 1.286, 24.03], [7.213, 9.198, 20.765], [3.804, -0.007, 24.394], [3.738, 9.259, 20.78], [7.305, 9.124, 22.927], [0.306, 3.878, 22.944], [2.053, 2.761, 22.648], [5.126, 7.213, 17.724], [7.302, 2.433, 24.464], [9.052, 1.286, 24.032], [9.055, 2.764, 22.651], [3.996, 1.256, 20.724], [4.583, -0.209, 16.729], [6.958, 1.133, 20.308], [7.304, 7.688, 24.46], [2.049, 0.037, 22.443], [9.059, 5.292, 22.463], [9.052, 0.039, 22.444], [2.057, 8.008, 22.64], [0.363, 9.556, 20.789], [0.303, 2.432, 24.466], [5.554, 0.035, 22.442], [5.505, 9.038, 18.455], [3.805, 3.876, 22.937], [2.299, 0.139, 20.43], [6.59, 5.912, 18.73], [7.527, 2.804, 19.412], [3.807, 7.689, 24.459], [5.556, 5.143, 20.258], [9.625, 0.494, 16.731], [7.785, 5.442, 16.963], [4.048, 6.405, 19.613], [0.377, 1.941, 17.297], [5.556, 6.54, 24.039], [6.685, 6.986, 16.505], [9.45, 1.918, 20.017], [3.699, 4.103, 20.726], [7.302, -0.009, 24.399], [3.809, 5.244, 24.411], [8.829, 2.076, 13.109], [1.842, 1.894, 19.513], [4.647, 0.896, 18.401], [3.806, 9.124, 22.923], [3.238, 3.163, 17.196], [2.88, 0.379, 15.994], [7.306, 5.244, 24.417], [0.983, 7.217, 19.908], [9.056, 8.01, 22.649], [10.448, 9.349, 16.322], [3.8, 2.536, 19.224], [5.556, 2.76, 22.645], [0.314, 5.245, 24.42], [2.052, 1.286, 24.031], [10.23, 3.372, 14.79], [5.47, -0.272, 20.165], [8.684, -0.105, 20.114], [0.607, 5.93, 14.253], [0.307, 9.126, 22.925], [0.301, -0.009, 24.4], [9.058, 6.543, 24.045], [2.158, 5.597, 20.392], [7.305, 3.878, 22.942], [0.66, 4.251, 20.613], [3.803, 2.434, 24.46], [0.31, 7.689, 24.459], [2.134, 7.956, 13.635], [9.799, 5.72, 16.44], [5.599, 3.466, 19.049], [5.6, 0.728, 15.212], [6.389, 2.856, 14.122], [0.637, 5.897, 15.789], [1.638, 4.581, 16.044], [8.413, 1.718, 15.548], [1.914, 4.741, 18.479], [6.206, 4.111, 16.37], [1.636, 9.397, 18.794], [2.768, 4.611, 17.182], [1.806, 2.311, 15.122], [1.87, 8.934, 15.534], [9.486, 2.112, 14.518], [5.178, 1.826, 14.234], [3.814, 5.639, 16.976], [3.979, 2.617, 14.599], [8.8, 3.905, 18.258], [6.481, 4.256, 14.872], [5.459, 5.155, 14.15], [7.856, 4.854, 14.828], [9.601, 8.694, 18.978], [0.021, 0.938, 14.665], [0.514, 8.599, 19.482], [3.986, 8.428, 16.451]]}, "notes_on_the_results": {"known_limit": "Where our DFT code holds a lanthanide's 4f shell in the core, it uses pslibrary's PAW files with an added f projector. That projector was set by agreement with VASP, so a repeat in VASP isn't wholly independent. "}, "run_times": ["melt and quench of 2 cells with the learned potential PET-MAD, 64 runs (170 atoms): 3,767 to 6,128 s each on 4 vCPUs (AMD EPYC).", "r²SCAN relaxation in our DFT code, 128 runs (170 atoms): 126 to 942 s each on 16 vCPUs (AMD EPYC, Intel Xeon).", "HSE06 single point in our DFT code, 4 runs (170 atoms): 458 to 932 s each on 16 vCPUs (AMD EPYC, Intel Xeon)."]}